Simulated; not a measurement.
{"formula": "NdBi2O4Br", "space_group": "P4/mmm", "property": "point defect", "of": {"defect": "Nd vacancy"}, "method": {"name": "r²SCAN supercell at one k-point, searched from several starting structures in PBEsol, corrected for its size, and set against HSE06's band edges", "program": "VASP 6.6.1, with our DFT code for the band edges and the permittivity, and pydefect 0.10.1 for the correction", "known_error": "This sort of defect wasn't checked systematically, but donors' levels deeper than 0.1 eV were 0.4 eV from measured ones on average, and anion vacancies' 0.6 eV, and localised holes were up to 0.8 eV too deep; formation energies were 0.5 eV off for Schottky and Frenkel pairs, nearly all in halides, and a like calculation of neutral oxygen vacancies was 0.8 eV off."}, "notes": ["Charges from +3 to −3 were calculated, in a supercell of 64 atoms whose images lie 11.2 Å apart. There, at one mean-value k-point, away from Γ, VASP relaxed 48 defect structures with PBEsol, and then, with r²SCAN, the best at each charge that the defect held. A relaxation stops, often at its first step in the second functional, once it is predicted to gain under 4 meV more in the first or 8 meV in the second, and that gain is counted. One that runs out of steps may have up to 50 meV left. The size correction (after Kumagai and Oba) uses a static permittivity of 15 to 35 by axis.", "The competing phases have Nd only as trivalent, so a real phase with another valence could raise the defect's least cost.", "At a charge of −1 or above, the vacancy's holes can bond the anions around it in many ways. So further starting structures brought those anions together, or moved one towards the empty site. The most promising new structures, if any, were also relaxed in r²SCAN, and count where it finds them clearly lower. A still lower one isn't ruled out.", "Br₂ and O₂ are taken as no richer than at 1000 K and 1 bar, and all else is at 0 K.", "Only the nearest neighbours are listed, so longer bonds may be left out.", "The remaining notes are on the crystal's structure and ground state.", "Nd is calculated as trivalent, with its 4f electrons held in the core, so their moment and levels are left out. Its PAW file is pslibrary's, regenerated with an added f projector that was set by agreement with VASP.", "The gap in r²SCAN is typically 20 to 30% too narrow, by our tests.", "With spin–orbit coupling a gap in r²SCAN is usually too narrow, so it needn't be nearer the real one than the gap without.", "The ground state's values with spin–orbit coupling are our DFT code's without it, plus the changes that VASP finds in r²SCAN, since our DFT code can't add it with our PAW files that hold 4f electrons in the core."], "caution": "Some of these results are doubtful; see the notes after them.", "structure": {"cell": {"a": 3.945, "c": 9.344}, "sites": [["Nd", "1a", 0, 0, 0], ["Bi", "2h", 0.5, 0.5, 0.272], ["O", "4i", 0, 0.5, 0.1571], ["Br", "1b", 0, 0, 0.5]], "relaxed_in": "r²SCAN", "starting_structure": "a measured one from the Crystallography Open Database"}, "values": {"host_band_gap_eV": 2.14, "stable_charges": [2, -2, -3], "further_charges_may_be_stable": true, "transition_levels": [{"charges": "+2/-2", "above_valence_band_eV": 0.8, "below_conduction_band_eV": 1.34}, {"charges": "-2/-3", "above_valence_band_eV": 0.96, "below_conduction_band_eV": 1.18, "kind": "hole localised at the defect"}], "formation_energy_with_fermi_level_at_valence_band_top_eV": {"+3": 4.61, "+2": 4.32, "+1": 5.26, "0": 6.22, "-1": 7.29, "-2": 7.5, "-3": 8.46}, "formation_energy_with_fermi_level_in_mid_gap_eV": 5.25, "growth_for_these_energies": {"favours_the_defect": "most", "chemical_potentials_from_elements_at_0_K_eV": {"Nd": -8.11}, "in_equilibrium_with": ["O₂ gas at 1000 K and 1 bar", "solid Bi₄O₅Br₂ from the Materials Project"]}, "opposite_growth": {"chemical_potentials_from_elements_at_0_K_eV": {"Nd": -5.39}, "in_equilibrium_with": ["elemental Bi", "solid Nd₃O₄Br (structure by analogy)"], "adds_to_formation_energy_eV": 2.72}, "unpaired_electrons_outside_4f_shells": {"+2": 1, "-2": 1, "-3": 0}, "capture_of_a_carrier": {"charge_before": -2, "captures": "electron", "zero_phonon_line_eV": 1.18, "relaxation_energy_eV": 1.04, "mean_phonon_energy_meV": 36, "huang_rhys_factor": 28.5, "classical_barrier_to_nonradiative_capture_eV": 0.0, "emission_peak_if_radiative_eV": null, "emission_width_at_300_K_eV": null}}, "ground_state": {"method": "r²SCAN", "program": "our DFT code", "energy_above_hull_meV_per_atom": 0, "magnetic_order_without_4f_moments": "none"}, "notes_on_the_results": {"notes": ["Aligned by the mean electrostatic potential, HSE06's valence-band top lies 0.41 eV below r²SCAN's, and its conduction-band bottom 0.12 eV above r²SCAN's, whose gap is 1.61 eV with the supercell's settings. These values leave out spin–orbit coupling, which narrows the ground state's gap by 0.17 eV. The 4f electrons of Nd are held in the core, so any band edge, level or trapping that they would bring is left out. Unless it is said below, a deep level stays put while those edges move, so its depth changes by that edge's shift.", "The level (+2/−2) takes more than one electron at once (negative U), and there the charge +1 lies 0.15 eV higher, 0 lies 0.31 eV higher and −1 lies 0.59 eV higher. At the level (−2/−3) the hole is localised on a single O (one with 2 Bi and 1 Nd neighbours). Its energy is taken from the orbital that it empties, in the distorted cell with that orbital filled, since r²SCAN would spread it out, and moves with the valence-band top from r²SCAN to HSE06.", "At a charge of −3, its 8 nearest O (at first 2.46 Å away) move about 0.15 Å outwards. At a charge of +2, with one unpaired electron and 69% of the atoms' spin on two O, one O atom nearby moves 3.0 Å, and then has 2 Bi at 2.17 to 2.20 Å and 1 Nd at 2.38 Å, while one other O atom moves 2.6 Å, and 3 atoms have between them formed 2 O–O bonds of 1.37 Å. At a charge of −2 the defect has the localised hole. 75% of its orbital is on one O. The O's 2 bonds to Bi, of 2.16 Å, lengthen by 0.14 Å, and its bond to Nd, of 2.39 Å, lengthens by 0.18 Å.", "At a charge of +3 it or the atoms near it can rearrange, but the best such structure that was found misses being stable by 0.29 eV where it comes nearest: one O atom nearby moves 3.0 Å, into the empty site, and then has 1 O at 1.55 Å, while one other O atom moves 2.8 Å, and 4 atoms have between them formed 3 O–O bonds of 1.38 to 1.55 Å.", "At a charge of −2 the defect can capture an electron from the conduction-band bottom, which frees 1.18 eV. The atoms then move, by 4.1 amu^½ Å in mass-weighted distance, and give 1.04 eV to phonons, so the emission peaks at 0.14 eV. Of that relaxation, 0.30 eV is the correction for the cell's size, mostly for the ions' polarisation beyond it. The motion and its forces are only those within the cell. By the forces that set off that motion, the phonons' mean energy is 36 meV, and so the Huang–Rhys factor is 28. That makes the band 0.46 eV wide at half its height in the cold, and 0.59 eV at 300 K. The two states' parabolas cross 0.00 eV up, which is the classical barrier to capture without light. Any error in HSE06's gap passes into these energies. Stiff modes rule the phonons' mean energy, so the Huang–Rhys factor is a lower bound. By these energies so much of what the capture frees goes to phonons that it would hardly give light, so its peak and width are only for information. In our tests in GaN, this method's emission peaks were 0.15 to 0.9 eV too low.", "With the Fermi level at the valence-band top, Bi on Nd's site and a distant vacancy of Bi together cost 1.9 eV less, so there this vacancy may turn into such a pair.", "The remaining notes are on the crystal's structure and ground state.", "The ground state's band edges weren't searched for again with spin–orbit coupling, so its gap with that may be too wide."]}, "run_times": {"this_property": ["Our DFT code, r²SCAN single point, 2 runs (8 atoms): 5 s (64 k-points) and 6 s (256 k-points) on 4 vCPUs (Intel Xeon).", "Our DFT code, HSE06 single point with band energies (8 atoms, 64 k-points, bands at 1 k-point): 20 s on 16 vCPUs (Intel Xeon).", "Our DFT code, r²SCAN single point with band energies (8 atoms, 128 k-points, bands at 4 k-points): 5 s on 4 vCPUs (AMD EPYC).", "Our DFT code, r²SCAN DFPT Γ-point phonons, permittivity and Born charges with their ground state (8 atoms, 100 k-points, 400-point k-mesh for the field's response in a reduced basis, 1,176-point k-mesh for the sum of the electric susceptibility): 61 s on 16 vCPUs (AMD EPYC).", "pydefect, finite-size charge corrections, 62 runs: 2 to 4 s each on 4 vCPUs, summing to 2.3 min.", "Its runs, timed or not, include those on the perfect crystal, and any on an element, but not those behind its hull of competing phases."]}}